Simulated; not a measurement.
{"formula": "ZnGa4As4S", "space_group": "R3m", "property": "Seebeck coefficient against doping and temperature", "of": {"carriers": "electrons"}, "method": {"name": "Boltzmann equation at a constant relaxation time, on HSE06's bands with spin–orbit coupling, as our own script fitted them to its levels and r²SCAN's", "program": "The DFT code and BoltzTraP2 26.3.1", "known_error": "In our tests on 16 doped crystals with gaps under 1 eV in r²SCAN, it missed 66 measured coefficients by 20 μV/K in the median, and nine in ten by under 70. Our checks add no k-points between the lines that a note describes, so a value can occasionally be off by several times what they show, above all where many bands cross near an edge, as in a supercell."}, "notes": ["Each mass is that of one parabolic band with as many electrons and the same conductivity or Seebeck coefficient.", "The values without an axis are for grains of all orientations side by side.", "While one sign of carrier conducts, the coefficient depends on how the relaxation time changes with energy, and not on its length. The second set of values has scattering in proportion to the density of states, which in doped crystals missed measurements by more, nearly always falling short, and sometimes had the wrong sign.", "Doping only moves the Fermi level in the static crystal's bands, which is crude at 10²¹ per cm³. Phonon drag and polarons are left out, and whether the crystal can be so doped or so heated isn't calculated."], "caution": "Some of these results are doubtful; see the notes after them.", "structure": {"cell": {"a": 3.977, "c": 48.6}, "sites": [["Zn", "3a", 0, 0, 0], ["Ga", "3a", 0, 0, 0.1994], ["Ga", "3a", 0, 0, 0.3978], ["Ga", "3a", 0, 0, 0.6003], ["Ga", "3a", 0, 0, 0.7985], ["As", "3a", 0, 0, 0.1486], ["As", "3a", 0, 0, 0.5496], ["As", "3a", 0, 0, 0.7477], ["As", "3a", 0, 0, 0.9505], ["S", "3a", 0, 0, 0.3501]], "relaxed_in": "r²SCAN", "starting_structure": "a calculated one, made by putting other elements into a structure from the Materials Project or the Crystallography Open Database and relaxing it with the learned potential PET-OMat"}, "values": {"net_doping_per_cm3": [1e+18, 1e+19, 1e+20, 1e+21], "seebeck_coefficient_microvolt_per_K": {"300 K": [-189, -64, -52, null], "600 K": [-295, -148, -107, null], "900 K": [-404, -241, -162, null]}, "seebeck_coefficient_with_scattering_by_density_of_states_microvolt_per_K": {"300 K": [-141, -15, 8, null], "600 K": [-218, -50, 7, null], "900 K": [-280, -100, 3, null]}, "seebeck_coefficient_by_axis_microvolt_per_K": {"a": {"300 K": [-190, -69, -49, null], "600 K": [-302, -160, -105, null], "900 K": [-416, -253, -163, null]}, "c": {"300 K": [-188, -51, -70, null], "600 K": [-276, -115, -120, null], "900 K": [-368, -203, -160, null]}}, "conductivity_over_relaxation_time_1e18_per_ohm_m_s": {"300 K": [0.29, 2.4, 15, null], "600 K": [0.26, 2.2, 14, null], "900 K": [0.2, 1.8, 13, null]}, "conductivity_over_relaxation_time_by_axis_1e18_per_ohm_m_s": {"a": {"300 K": [0.3, 2.5, 19, null], "600 K": [0.27, 2.4, 18, null], "900 K": [0.23, 2.1, 16, null]}, "c": {"300 K": [0.28, 2.2, 7.0, null], "600 K": [0.23, 1.7, 7.5, null], "900 K": [0.16, 1.3, 7.3, null]}}, "undoped_seebeck_coefficient_microvolt_per_K": {"900 K": -541}, "undoped_seebeck_coefficient_with_scattering_by_density_of_states_microvolt_per_K": {"900 K": -730}, "undoped_seebeck_coefficient_by_axis_microvolt_per_K": {"a": {"900 K": -458}, "c": {"900 K": -835}}, "undoped_conductivity_over_relaxation_time_1e18_per_ohm_m_s": {"900 K": 0.00087}, "undoped_conductivity_over_relaxation_time_by_axis_1e18_per_ohm_m_s": {"a": {"900 K": 0.001}, "c": {"900 K": 0.00057}}, "undoped_carriers_of_each_sign_per_cm3": {"900 K": 3400000000000000.0}, "fermi_level_above_the_conduction_band_bottom_eV": {"300 K": [0.02, 0.17, 0.4, null], "600 K": [-0.03, 0.13, 0.37, null], "900 K": [-0.13, 0.07, 0.33, null]}, "conductivity_mass_in_electron_masses": {"300 K": [0.096, 0.12, 0.19, null], "600 K": [0.11, 0.13, 0.2, null], "900 K": [0.14, 0.15, 0.22, null]}, "seebeck_mass_in_electron_masses": {"300 K": [0.087, 0.1, 0.38, null], "600 K": [0.11, 0.14, 0.42, null], "900 K": [0.17, 0.21, 0.49, null]}, "highest_power_factor_over_relaxation_time_1e10_W_per_m_K2_s": {"300 K": 6.8, "600 K": 27, "900 K": 61}, "doping_at_that_power_factor_per_cm3": {"300 K": 2e+20, "600 K": 3e+20, "900 K": 4e+20}, "seebeck_coefficient_at_that_power_factor_microvolt_per_K": {"300 K": -49, "600 K": -93, "900 K": -129}, "with_a_coefficient_of_at_least_100_microvolt_per_K": {"highest_power_factor_over_relaxation_time_1e10_W_per_m_K2_s": {"300 K": 1.1, "600 K": 22}, "doping_at_that_power_factor_per_cm3": {"300 K": 2e+18, "600 K": 2e+20}, "seebeck_coefficient_at_that_power_factor_microvolt_per_K": {"300 K": -134, "600 K": -100}}, "gap_of_these_bands_eV": 1.32}, "ground_state": {"method": "r²SCAN", "program": "dft", "energy_above_hull_meV_per_atom": 22, "magnetic_order": "none"}, "notes_on_the_results": {"notes": ["The bands are r²SCAN's, corrected by a fit to HSE06's own levels at 35 k-points. Near the edges the fit misses a point that is left out of it by about 2 meV, on average.", "The bands have a gap of 1.32 eV, against a gap of 0.94 eV in r²SCAN with spin–orbit coupling.", "The sums count the calculated bands' states within 1.2 eV of the band edges, with BoltzTraP2's limit on the Fermi function's argument (fd._FD_XMAX) set to 60. For the second set, our script finds the mean squared velocity at each energy in bins of 0.005 meV, on up to eight randomly shifted k-meshes.", "BoltzTraP2 interpolated the bands from 376 k-points that symmetry leaves distinct, and misses further points near the edges by about 1 meV. The crystal's lattice planes lie up to 16.2 Å apart, so each k-point near a band edge was put on a line of 16 across the zone, at right angles to those planes. As a check, the sums were repeated with lines of half as many, and with a Fourier series that is smoother from one line to the next, each time with other random shifts. That changes the given tables of Seebeck coefficients and conductivities by 3% or less, with a coefficient's size taken as at least 86 μV/K and at most 500.", "The undoped values hang on the gap, and the coefficient above all on the assumption that electrons and holes have the same relaxation time. At 900 K they hold only for a perfect crystal, since a real one's defects can outnumber so few carriers. At 300 and 600 K so few carriers cross the gap that they aren't given.", "A null Seebeck coefficient at one doping is where the Fermi level would lie over 0.5 eV beyond the gap, which wasn't calculated.", "The highest power factor is sought among the dopings of 10¹⁷ to 10²¹ per cm³ that give the coefficient the carriers' own sign, and leave the Fermi level within 0.5 eV of the gap. At 300, 600 and 900 K it is still rising at one of those limits. At 300 and 600 K its coefficient is under 100 μV/K in size, so the carriers' own conduction of heat would leave a poor thermoelectric.", "The remaining notes are on the crystal's structure and ground state.", "At its size, the gap in r²SCAN is typically 20 to 40% too narrow, by our tests, and can be under half the real one."]}, "run_times": {"this_property": ["r²SCAN+SOC single point with band energies, 7 runs (10 atoms, 49 k-points): from 17 s (bands at 16 k-points) to 1.7 min (bands at 91 k-points) on 16 vCPUs, summing to 6.7 min.", "r²SCAN+SOC single point with band energies (10 atoms, 49 k-points, bands at 5 k-points): 31 s on 4 vCPUs (AMD EPYC).", "Gaussian-process model of a hybrid's correction to the bands, 3 runs: 2 s each on 4 vCPUs (AMD EPYC), summing to 6 s.", "HSE06+SOC single point with band energies, 2 runs (10 atoms, 25 k-points, light settings): 4.4 min (bands at 12 k-points) and 6.9 min (bands at 18 k-points) on 16 vCPUs (AMD EPYC).", "BoltzTraP2, band interpolation and Boltzmann transport, 3 runs (10 atoms, 26 bands): from 44 s to 61 s (both of those: 376 irreducible k-points) on 4 vCPUs (AMD EPYC), summing to 2.5 min.", "Together these used 5.0 vCPU-hours."]}}